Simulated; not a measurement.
{"material": "amorphous SiO₂/largely crystalline HfO₂ with an oxide layer of 50% Al and 50% Sc", "family": "dipole layers between amorphous silica and largely crystalline hafnia", "design": {"dopant": "Sc", "codopant": "Al", "share": 50}, "added_cations_1e14_per_cm2": {"Al": 3.63, "Sc": 3.63}, "method": "Learned potentials made this structure. NEP89 quenched the two films, and PET-MAD relaxed them, and then, with every mass set to 25 u, melted the middle of the stack at 5000 K, held it at 3200 K for 4.5 ps, cooled it to 1400 K in 9 ps and then to 100 K, and relaxed it. r²SCAN at 500 eV (PAW, Γ point, dipole correction) then relaxed it for up to 12 steps, towards 0.12 eV/Å. Atoms tagged 0 stayed where the potentials put them, and those tagged 2 moved as one body. The undoped stacks' and crystalline oxides' values were calculated beforehand in the DFT code, with the same PAW files. A threshold shift is the vacuum step of a blank, which is the same stack with a layer of HfO₂, less this stack's.", "check_against_measurements": "This method missed its check: for six elements, differences between mean shifts were 0.32 V off, where 0.25 was allowed and predicting no change gives 0.44. That supports a large change's direction, and not its size. The other quantities are unchecked. Measured with Al alone, in other stacks: +40 mV for each 10¹⁴/cm² (Suarez-Segovia et al., IEEE Electron Device Letters), and +0.12 V for 0.56 nm of its oxide (Zheng et al., IEEE Transactions on Electron Devices, 2022). Measured with Sc alone, in other stacks: −0.05 V for a whole film of its oxide, with fixed charge taken out (Adachi et al., ECS Transactions 11(4), 157, 2007).", "limits": "There is no silicon channel, gate metal or fixed charge, and the layer was put at the interface by hand. The potentials have no explicit long-range electrostatics. PET-MAD's energies favour large dipoles more than r²SCAN's do, so it probably exaggerates differences between layers. The slab's free faces can set its gap. The melt's height is fixed by an assumed volume for each oxide, which the added thickness mostly repeats.", "note": "This is one small glass. Its step scatters from glass to glass by 0.6 to 1.2 V, depending on the layer, so only the mean of many is a prediction. A state's shares are as the DFT code divides it among the atoms, and another division would give other shares.", "zero_of_the_shifts": "The blank only adds HfO₂ to HfO₂, which should shift nothing, yet its vacuum step lies 0.26 ± 0.05 V from that of the stack with no layer, for an unknown cause. So the zero of these shifts is unsure by about that much, and those from the blank were mostly more negative than the measured ones. This layer's mean shift is negative from the blank and positive from the stack with no layer, so the calculation doesn't show which way it moves a threshold.", "threshold_shift_of_all_cells_V": {"mean": -0.108, "standard_error": 0.071, "cells": 127, "mean_from_the_stack_with_no_layer": 0.156}, "r2SCAN": {"vacuum_step_hafnia_less_silica_eV": 0.094, "slab_gap_eV": 3.228, "highest_filled_state_shares": {"O": 0.95, "Si": 0.0, "Hf": 0.04, "Al": 0.0, "Sc": 0.0}, "lowest_empty_state_shares": {"O": 0.26, "Si": 0.03, "Hf": 0.04, "Al": 0.0, "Sc": 0.67}, "threshold_shift_V": -1.713, "largest_force_left_eV_per_angstrom": 0.066, "dopants": {"Al": {"effective_coordination_number": 4.33, "oxygen_bond_angstrom": 1.808, "share_of_its_oxygens_on_Si": 0.41, "share_of_its_oxygens_on_Hf": 0.65}, "Sc": {"effective_coordination_number": 4.66, "oxygen_bond_angstrom": 2.053, "share_of_its_oxygens_on_Si": 0.6, "share_of_its_oxygens_on_Hf": 0.65}}, "Si_O_Si_bridges": 40, "oxygens_on_one_Si": 16, "O_O_bonds": 0}, "structure_from_the_learned_potentials": {"cell_angstrom": [10.5, 10.5, 29.0], "elements": "O O O O O O Si Si O Si Si O Si Si O O O Si O O O O O Si O Si O O O O O O Si O O Si Si Si O Si O O O O Si O O O Si O O Si Si Si O Si O O O Si O Si O O O Si O O O Si O O O Hf O Hf O O Hf O O O O O Hf Hf O O O O O O Hf O Hf O O O O Hf O O O O O O Hf Hf Hf Hf O O Hf O O O Hf Hf O O O Hf O O O Hf Hf Hf O Hf O O O Hf Hf O O Hf O O O O O Hf Al O O O Al O Al Al O Sc O O O O Sc O O Sc O Sc", "tags": "01001011010111000000111110000110010111011001010100001110001000111111111121122112221212221211211211112221111212112222212221212222212112111211211111111111111111111111", "positions_angstrom": [[6.141, 8.973, 7.549], [8.193, 3.068, 16.37], [9.391, 1.949, 9.309], [10.166, 5.298, 6.503], [0.852, 7.748, 10.148], [6.963, 2.756, 8.661], [8.372, 3.183, 9.39], [1.425, 2.855, 12.631], [1.742, 6.793, 5.731], [4.643, 8.725, 10.649], [8.683, 5.002, 7.109], [8.702, 0.59, 11.356], [4.786, 0.828, 11.902], [3.321, 9.32, 13.121], [5.403, 3.307, 6.704], [3.148, 7.397, 7.908], [1.824, 9.548, 8.232], [3.17, 6.574, 6.503], [3.683, 3.306, 8.681], [4.172, 9.455, 9.298], [5.216, 7.284, 10.302], [8.4, 2.301, 13.569], [9.449, 5.933, 10.657], [3.638, 3.249, 10.352], [0.894, 4.332, 13.009], [0.199, 6.823, 6.253], [8.494, 9.266, 6.825], [4.538, 7.1, 5.774], [6.724, 8.22, 5.254], [4.584, 1.987, 10.807], [2.413, 2.398, 13.826], [7.877, 6.436, 6.888], [0.592, 8.653, 8.819], [2.241, 3.032, 11.169], [10.077, 9.801, 9.302], [9.025, 0.424, 9.785], [10.217, 7.238, 11.197], [5.568, 7.701, 14.158], [7.638, 0.006, 9.063], [8.315, 5.074, 11.425], [4.477, 6.421, 14.18], [3.407, 5.007, 6.755], [8.854, 4.558, 8.682], [0.492, 6.808, 12.565], [5.357, 8.448, 6.192], [5.665, 1.34, 13.143], [4.016, 9.436, 6.534], [6.697, 7.825, 13.041], [8.147, 7.855, 6.043], [7.968, 3.675, 6.424], [6.979, 1.038, 6.716], [7.304, 10.127, 7.537], [5.568, 1.71, 14.715], [5.435, 5.691, 10.176], [8.935, 10.209, 13.649], [4.506, 4.257, 7.67], [0.11, 7.644, 7.655], [5.345, 5.358, 8.584], [8.675, 5.202, 13.0], [3.329, 9.028, 7.982], [9.567, 7.525, 5.275], [6.842, 2.643, 7.051], [5.478, 9.945, 11.344], [0.247, 1.7, 12.541], [3.499, 8.295, 11.814], [9.21, 1.172, 12.792], [4.278, 4.713, 10.849], [2.184, 8.587, 13.954], [6.811, 5.503, 10.979], [8.039, 1.496, 16.499], [9.11, 8.329, 11.539], [3.329, 0.291, 12.483], [10.389, 3.607, 23.745], [4.926, 5.002, 15.735], [6.877, 5.37, 20.121], [10.387, 10.298, 22.219], [5.138, 9.179, 21.932], [8.757, 5.914, 17.692], [5.164, 6.317, 19.553], [5.137, 6.457, 21.733], [5.138, 3.928, 21.923], [6.886, 3.608, 23.742], [9.502, 5.314, 15.37], [8.637, 9.183, 21.926], [5.234, 1.222, 19.605], [6.887, 5.046, 22.213], [10.39, 6.414, 23.684], [10.385, 1.164, 23.696], [9.546, 3.291, 18.762], [1.636, 9.178, 21.927], [10.368, 5.641, 20.033], [3.495, 5.022, 20.0], [1.637, 7.705, 23.316], [3.591, 0.005, 20.128], [2.346, 2.24, 15.811], [8.638, 3.933, 21.93], [3.439, 7.463, 19.402], [6.77, 0.912, 15.55], [9.418, 0.689, 16.159], [8.103, 6.881, 16.076], [5.145, 1.207, 21.735], [8.637, 6.46, 21.73], [3.384, 8.854, 23.746], [6.925, 10.422, 20.172], [6.512, 7.561, 18.726], [5.295, 10.095, 18.065], [8.508, 1.942, 19.72], [1.637, 2.459, 23.321], [8.537, 6.468, 19.615], [5.137, 7.707, 23.319], [1.965, 0.86, 17.238], [1.736, 4.338, 18.448], [10.39, 5.044, 22.213], [3.388, 6.411, 23.688], [1.642, 6.455, 21.73], [10.386, 8.855, 23.743], [3.387, 10.292, 22.218], [1.657, 7.804, 16.25], [6.887, 6.414, 23.687], [6.888, 8.856, 23.745], [8.638, 1.212, 21.735], [0.348, 10.438, 17.762], [1.639, 3.926, 21.926], [1.488, 6.256, 14.84], [3.389, 3.605, 23.743], [3.388, 5.044, 22.213], [8.637, 7.71, 23.315], [5.139, 2.46, 23.317], [3.39, 1.163, 23.688], [7.442, 9.34, 18.599], [1.634, 1.205, 21.738], [3.461, 8.577, 16.603], [5.738, 3.318, 14.844], [6.888, 10.298, 22.22], [10.383, 4.435, 17.382], [9.947, 0.44, 19.434], [4.778, 5.326, 17.74], [8.638, 2.46, 23.322], [4.166, 2.473, 18.6], [6.687, 2.564, 19.94], [6.892, 1.165, 23.695], [3.434, 3.8, 16.356], [8.976, 7.891, 14.52], [1.745, 6.15, 19.452], [9.259, 9.561, 15.342], [7.678, 0.979, 17.989], [4.684, 9.113, 14.023], [6.134, 7.93, 15.66], [3.49, 4.009, 18.319], [0.658, 3.168, 16.098], [8.302, 8.565, 13.017], [10.411, 5.557, 13.84], [8.948, 8.341, 19.357], [2.396, 6.662, 13.21], [4.263, 1.056, 15.424], [0.97, 6.426, 17.528], [1.377, 8.841, 18.302], [8.324, 3.519, 10.966], [3.303, 9.292, 18.657], [0.352, 9.211, 15.962], [8.25, 8.912, 16.727], [7.984, 3.938, 14.61], [6.829, 5.489, 15.438], [5.019, 9.715, 16.164]]}, "structure_after_r2SCAN": {"cell_angstrom": [10.5, 10.5, 29.0], "elements": "O O O O O O Si Si O Si Si O Si Si O O O Si O O O O O Si O Si O O O O O O Si O O Si Si Si O Si O O O O Si O O O Si O O Si Si Si O Si O O O Si O Si O O O Si O O O Si O O O Hf O Hf O O Hf O O O O O Hf Hf O O O O O O Hf O Hf O O O O Hf O O O O O O Hf Hf Hf Hf O O Hf O O O Hf Hf O O O Hf O O O Hf Hf Hf O Hf O O O Hf Hf O O Hf O O O O O Hf Al O O O Al O Al Al O Sc O O O O Sc O O Sc O Sc", "tags": "01001011010111000000111110000110010111011001010100001110001000111111111121122112221212221211211211112221111212112222212221212222212112111211211111111111111111111111", "positions_angstrom": [[6.141, 8.973, 7.549], [8.409, 3.176, 16.34], [9.391, 1.949, 9.309], [10.166, 5.298, 6.503], [0.95, 7.745, 10.108], [6.963, 2.756, 8.661], [8.373, 3.188, 9.403], [1.49, 2.828, 12.63], [1.742, 6.793, 5.731], [4.746, 8.778, 10.633], [8.683, 5.002, 7.109], [8.716, 0.609, 11.361], [4.969, 0.905, 11.864], [3.514, 9.442, 13.135], [5.403, 3.307, 6.704], [3.148, 7.397, 7.908], [1.824, 9.548, 8.232], [3.17, 6.574, 6.503], [3.683, 3.306, 8.681], [4.172, 9.455, 9.298], [5.276, 7.323, 10.268], [8.565, 2.38, 13.549], [9.536, 5.96, 10.63], [3.703, 3.281, 10.358], [0.86, 4.246, 13.017], [0.199, 6.823, 6.253], [8.494, 9.266, 6.825], [4.538, 7.1, 5.774], [6.724, 8.22, 5.254], [4.724, 2.074, 10.786], [2.484, 2.396, 13.824], [7.877, 6.436, 6.888], [0.592, 8.653, 8.819], [2.326, 3.035, 11.179], [10.077, 9.801, 9.302], [9.028, 0.425, 9.792], [10.361, 7.222, 11.197], [5.78, 7.837, 14.147], [7.638, 0.006, 9.063], [8.385, 5.129, 11.417], [4.689, 6.564, 14.182], [3.407, 5.007, 6.755], [8.854, 4.558, 8.682], [0.713, 6.769, 12.505], [5.357, 8.448, 6.192], [5.884, 1.414, 13.081], [4.016, 9.436, 6.534], [6.877, 7.923, 12.995], [8.147, 7.855, 6.043], [7.968, 3.675, 6.424], [6.979, 1.038, 6.716], [7.304, 10.127, 7.537], [5.813, 1.833, 14.65], [5.488, 5.725, 10.167], [9.078, 10.277, 13.643], [4.506, 4.257, 7.67], [0.11, 7.644, 7.655], [5.345, 5.358, 8.584], [8.767, 5.31, 12.976], [3.329, 9.028, 7.982], [9.567, 7.525, 5.275], [6.842, 2.643, 7.051], [5.612, 10.014, 11.256], [0.362, 1.635, 12.458], [3.651, 8.384, 11.842], [9.309, 1.214, 12.769], [4.33, 4.756, 10.85], [2.383, 8.707, 13.975], [6.883, 5.56, 10.942], [8.282, 1.605, 16.453], [9.32, 8.36, 11.573], [3.515, 0.393, 12.463], [10.705, 3.81, 23.73], [5.158, 5.12, 15.716], [7.182, 5.574, 20.103], [10.703, 10.5, 22.205], [5.454, 9.382, 21.918], [9.064, 6.073, 17.685], [5.456, 6.478, 19.529], [5.453, 6.66, 21.718], [5.454, 4.13, 21.908], [7.202, 3.811, 23.728], [9.714, 5.424, 15.346], [8.953, 9.385, 21.912], [5.527, 1.401, 19.587], [7.203, 5.249, 22.199], [10.706, 6.616, 23.67], [10.701, 1.367, 23.682], [9.823, 3.46, 18.757], [1.952, 9.38, 21.913], [10.682, 5.818, 20.008], [3.806, 5.189, 19.978], [1.953, 7.908, 23.302], [3.889, 0.189, 20.108], [2.571, 2.355, 15.81], [8.954, 4.135, 21.916], [3.736, 7.644, 19.385], [6.995, 1.031, 15.511], [9.66, 0.802, 16.097], [8.335, 6.996, 16.088], [5.461, 1.409, 21.721], [8.953, 6.663, 21.716], [3.7, 9.056, 23.732], [7.228, 10.606, 20.143], [6.74, 7.72, 18.625], [5.553, 10.273, 18.033], [8.796, 2.083, 19.694], [1.953, 2.661, 23.307], [8.859, 6.628, 19.611], [5.453, 7.909, 23.305], [2.225, 0.948, 17.206], [2.031, 4.496, 18.45], [10.706, 5.247, 22.199], [3.704, 6.614, 23.674], [1.958, 6.658, 21.716], [10.702, 9.058, 23.729], [3.703, 10.494, 22.204], [1.924, 7.943, 16.232], [7.203, 6.617, 23.673], [7.204, 9.058, 23.731], [8.954, 1.415, 21.721], [0.586, 10.552, 17.72], [1.955, 4.128, 21.912], [1.713, 6.344, 14.795], [3.705, 3.808, 23.729], [3.704, 5.246, 22.199], [8.953, 7.913, 23.301], [5.455, 2.663, 23.303], [3.706, 1.366, 23.673], [7.688, 9.485, 18.574], [1.95, 1.408, 21.724], [3.716, 8.738, 16.572], [5.968, 3.446, 14.757], [7.204, 10.501, 22.206], [10.683, 4.599, 17.405], [10.246, 0.595, 19.397], [5.025, 5.475, 17.702], [8.954, 2.662, 23.308], [4.46, 2.637, 18.554], [6.994, 2.74, 19.897], [7.208, 1.368, 23.681], [3.667, 3.93, 16.303], [9.196, 7.978, 14.508], [2.068, 6.324, 19.446], [9.49, 9.656, 15.32], [7.954, 1.099, 17.952], [4.896, 9.244, 13.994], [6.387, 8.094, 15.619], [3.771, 4.168, 18.306], [0.911, 3.3, 16.132], [8.487, 8.63, 13.024], [10.62, 5.605, 13.83], [9.196, 8.506, 19.346], [2.621, 6.808, 13.205], [4.499, 1.206, 15.366], [1.282, 6.562, 17.504], [1.637, 8.973, 18.259], [8.35, 3.563, 10.968], [3.56, 9.481, 18.638], [0.586, 9.308, 15.925], [8.503, 9.041, 16.711], [8.189, 4.048, 14.599], [7.055, 5.606, 15.472], [5.272, 9.882, 16.143]]}, "run_times": ["melt and quench of 2 cells with the learned potential PET-MAD, 64 runs (164 atoms): 2,060 to 5,225 s each on 4 vCPUs (AMD EPYC, Intel Xeon).", "r²SCAN relaxation, 128 runs (164 atoms): 98 to 963 s each on 16 vCPUs (AMD EPYC, Intel Xeon).", "HSE06 single point, 4 runs (164 atoms): 377 to 1,376 s each on 16 vCPUs (AMD EPYC, Intel Xeon)."]}